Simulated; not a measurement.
{"formula": "Bi6ZnO7(PO4)2", "space_group": "C2", "property": "orbital make-up of the electronic states", "method": {"name": "r²SCAN, with Löwdin's projections of the states", "program": "our DFT code", "known_error": "In our tests on 61 crystals, our DFT code and VASP agreed within 0.05 eV on a centre and 1 point on a share nine times in ten, but another choice of orbitals often changes a share by 10 to 60% of itself, and typically moves a centre by 0.1 eV, or by 0.3 for an early metal's d and 0.7 for a metal's p."}, "notes": ["Our DFT code projects the states on free atoms' orbitals, made orthogonal by Löwdin's method, and our own script averages over energy, so counts and shares are approximate.", "A shell's centre is the mean energy of the middle 80% of its filled states, over all its element's atoms, and its marks are the means around their 10% and 90% points. Its count includes its share of the bonds, so a formally empty shell has one too.", "What a shell has below the lowest energy that is counted, as in the 2s bands of N, O and F, is left out, so its count can be short.", "In our tests against measurement (in arXiv:1505.05245 and arXiv:2007.11150), r²SCAN put the d states of Zn and Cd 1.6 to 3.2 eV too high.", "Energies are from the valence-band top, and states are counted down to −12 eV, or −17 for Bi 6s and Zn 3d. A shell may have gaps between its marks, so its centre is a mean and needn't be a level. Weight in a distant band can pull a mark far out, and the centre too.", "The shares of the highest filled and the lowest empty state are means over any states that are degenerate with them. Those within 0.3 eV can differ, since a flatter band nearby can outweigh that state.", "The rest of the states lies in shells that aren't named, such as most elements' outer s, or in no orbital, as between the atoms. Most metals' empty p shells aren't projected on, so their neighbours' counts and shares take in part of that weight.", "These states are calculated without spin–orbit coupling, which would split Bi 6p.", "The remaining notes are on the crystal's structure and ground state.", "With spin–orbit coupling a gap in r²SCAN is usually too narrow, so it needn't be nearer the real one than the gap without."], "caution": "The crystal's structure or ground state is in some doubt; see the notes after the results.", "values": {"filled_shells": {"Bi 6s": {"electrons_per_atom": 1.8, "centre_eV": -8.01, "lower_mark_eV": -10.0, "upper_mark_eV": -0.9}, "Bi 6p": {"electrons_per_atom": 1.3, "centre_eV": -3.48, "lower_mark_eV": -5.6, "upper_mark_eV": -1.1}, "Zn 3d": {"electrons_per_atom": 9.9, "centre_eV": -4.35, "lower_mark_eV": -5.6, "upper_mark_eV": -2.0}, "P 3p": {"electrons_per_atom": 1.0, "centre_eV": -4.92, "lower_mark_eV": -6.3, "upper_mark_eV": -2.5}, "O 2p": {"electrons_per_atom": 5.0, "centre_eV": -2.61, "lower_mark_eV": -6.2, "upper_mark_eV": -0.6}}, "shares_within_0.3_eV_of_the_valence_band_top_percent": {"O 2p": 80, "Bi 6s": 12, "Bi 6p": 5, "Zn 3d": 1, "the rest": 2}, "shares_within_0.3_eV_of_the_conduction_band_bottom_percent": {"Bi 6p": 69, "O 2p": 10, "Bi 6s": 3, "the rest": 18}, "shares_of_the_highest_filled_state_percent": {"O 2p": 81, "Bi 6s": 12, "Bi 6p": 5, "Zn 3d": 1, "the rest": 1}, "shares_of_the_lowest_empty_state_percent": {"Bi 6p": 70, "O 2p": 8, "Bi 6s": 1, "the rest": 21}}, "structure": {"cell": {"a": 15.232, "b": 5.456, "c": 17.123, "beta": 104.6}, "sites": [["Bi", "4c", 0.0219, 0, 0.4039], ["Bi", "4c", 0.0278, 0.543, 0.7444], ["Bi", "4c", 0.0709, 1.0072, 0.924], ["Bi", "4c", 0.0958, 0.5032, 0.0881], ["Bi", "4c", 0.1429, 0.0201, 0.244], ["Bi", "4c", 0.2083, 0.4855, 0.3904], ["Zn", "4c", 0.1893, 0.9761, 0.77], ["P", "4c", 0.1389, 0.4371, 0.5754], ["P", "4c", 0.2163, 0.4667, 0.8979], ["O", "2a", 0, 0.26, 0], ["O", "2a", 0, 0.7502, 0], ["O", "4c", 0.0229, 0.7373, 0.1612], ["O", "4c", 0.0327, 0.2333, 0.1595], ["O", "4c", 0.0516, 0.3837, 0.6044], ["O", "4c", 0.0688, 0.911, 0.7099], ["O", "4c", 0.0924, 0.7201, 0.3375], ["O", "4c", 0.0944, 0.2102, 0.3365], ["O", "4c", 0.1409, 0.2719, 0.5026], ["O", "4c", 0.1438, 0.7087, 0.5553], ["O", "4c", 0.1754, 0.6945, 0.8462], ["O", "4c", 0.176, 0.4502, 0.9706], ["O", "4c", 0.1808, 0.2386, 0.8438], ["O", "4c", 0.1795, -0.0239, 0.0835], ["O", "4c", 0.2063, 0.4034, 0.2646], ["O", "4c", 0.2222, 0.3598, 0.6449]], "relaxed_in": "r²SCAN", "starting_structure": "a calculated one from the Materials Project"}, "ground_state": {"method": "r²SCAN", "program": "our DFT code", "energy_above_hull_meV_per_atom": 0, "magnetic_order": "none"}, "notes_on_the_results": {"notes": ["The remaining notes are on the crystal's structure and ground state.", "The ground state's band edges weren't searched for again with spin–orbit coupling, so its gap with that may be too wide.", "Without spin–orbit coupling, a wide gap in r²SCAN of an oxide of Bi is typically within about 10% of the measured edge of absorption."]}, "run_times": {"this_property": ["Our DFT code, r²SCAN single point with density of states (48 atoms, 5×5×5 k-mesh, 11×11×11 k-mesh for the density of states): 26 min on 16 vCPUs (AMD EPYC)."]}}